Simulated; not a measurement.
{"reaction": "CoCp(CO)(NMe3) → CoCp(NMe3) + CO", "what": "Loss of CO from carbonyl(cyclopentadienyl)(trimethylamine)cobalt as a neutral molecule, in the gas", "ligands": {"Cp": "cyclopentadienyl", "CO": "carbonyl", "NMe3": "trimethylamine"}, "about": "Each species is calculated as one uncharged molecule in vacuum, in its lowest form found, whatever its form in a real solid, liquid or vapour. Molecules are chosen to fill series, and some have never been made.", "series": ["Loss of CO from MCp(CO)(NMe3) as a neutral molecule, in the gas", "Loss of CO from CoCp(CO)Z (Z neutral) as a neutral molecule, in the gas"], "method": {"program": "The DFT code, in Gaussian basis sets, with all electrons and scalar relativity (X2C).", "structures": "Shapes, conformers and spins were searched with the learned potential OrbMol-v2. The lowest few of each spin were then relaxed in PBE0-D3(BJ), which also gave the harmonic vibrations. That used x2c-TZVPPall on C and H, and the energies' basis on other atoms.", "energies": "Single points on those structures, each with a search for lower electronic states, in x2c-TZVPPall (quadruple zeta from K on) with added diffuse functions, and with no counterpoise correction. Open shells are unrestricted, and so is a singlet where that lowers it. Each species has the spin that is lowest in ωB97M-V, which is the main method. ωB97M(2) is a double hybrid. Its second-order term can fail badly for a partly filled d shell, above all in the first row.", "CCSD(T)": "On restricted Hartree–Fock orbitals, in x2c-TZVPPall, plus MP2's change on going to x2c-QZVPPall with added diffuse functions. Hf to Hg instead have cc-pwCVTZ-PP and cc-pwCVQZ-PP, with core potentials. The valence is correlated, with any shells just under it, and the rest is frozen. It isn't extrapolated to a complete basis.", "thermal_terms": "An ideal gas at 1 bar, of rigid rotors with PBE0-D3(BJ)'s unscaled harmonic vibrations. The entropy of modes under about 100 cm⁻¹ is damped by Grimme's formula. Only one conformer counts, so entropies and free energies of floppy molecules are rough. All the methods share these terms, and the spin–orbit shift.", "charges_and_bond_orders": "Intrinsic charges and spin populations come from the DFT code's own form of intrinsic atomic orbitals, and bond orders are Wiberg–Mayer indices in similar orbitals.", "spin_orbit_coupling": "Only degenerate radicals' first-order lowering is counted, from their PBE0 orbitals, or for a free atom from the DFT code's built-in PBE atom."}, "check_against_measurements": "On 25 measured binding enthalpies of neutral ligands (mostly CO on transition metals, and amines and ethers on group 13), ωB97M-V is off by a mean of 13 kJ/mol (12%), and misses the marks that were set beforehand. Its changes between like molecules are 52% off, and 23 of the 27 clear ones have the right sign. The other methods' mean errors are PBE0-D3(BJ) 14% (a miss), r²SCAN-D4 17% (a miss), ωB97M(2) 27% (a miss), CCSD(T) 9.9% on 18. CCSD(T)'s leaves out 2 cases with a free Cu atom or opposed spins, withheld by a rule made after this check showed that such values can be far off.", "check_of_the_search": "Of 139 random reactions that were searched again, with 2.5 times the effort and other random starts, 0 of 263 species and 2 of 32 saddles came out over 4 kJ/mol lower. The largest fall in a barrier was 41 kJ/mol (13%). The reaction enthalpies moved by a mean of 0.1 kJ/mol (0.04%). That leaves out 1 whose repeat hadn't ended.", "doubts": ["Some of these results are doubtful; see the notes after them."], "products_less_reactants": {"enthalpy_at_298_K_kJ_per_mol": {"ωB97M-V": 101.4, "PBE0-D3(BJ)": 129.7, "r²SCAN-D4": 161.8, "ωB97M(2)": 129.5, "CCSD(T)": 114.8}, "agreement": "The 5 values agree on its sign. They span 60 kJ/mol, or 60% of ωB97M-V's.", "its_parts_kJ_per_mol": {"ωB97M-V electronic energy": 107.7, "spin–orbit shift": 0.0, "PBE0-D3(BJ) zero-point energy": -8.3, "heating to 298 K": 2.0}, "PBE0-D3(BJ)_entropy_at_298_K_J_per_mol_K": 149, "ωB97M-V_Gibbs_energy_at_1_bar_kJ_per_mol": {"298 K": 57, "500 K": 26, "700 K": -4}, "D3(BJ)_dispersion's_part_of_PBE0's_value_kJ_per_mol": 11.6}, "the_broken_bond_in_PBE0-D3(BJ)": {"ligand": "CO", "distances_Å": {"Co–C": 1.782}, "bond_order": 0.97, "relaxed_force_constant_N_per_m": 267, "ligand's_intrinsic_charge_e": -0.25, "ligand's_Bader_charge_e": -0.3, "electronic_energy_to_part_the_unrelaxed_fragments_kJ_per_mol": 183, "their_relaxation_afterwards_kJ_per_mol": {"the rest": -44, "the ligand": -3}}, "ceilings_on_the_rate": {"method": "A rough ceiling, as no path was searched: the equilibrium constant, times the rate at which the two products would rejoin if every collision of hard spheres 5 Å across did so, and at most kT/h. A barrier to rejoining, a change of spin or the need to line up makes the real rate lower, perhaps by powers of ten. It's the forward rate alone, in the high-pressure limit, so a small molecule at a reactor's pressure can be far slower, and a surface far faster. The rates aren't checked against measurements, and an error of 10 kJ/mol changes one 8-fold at 300 °C. The methods share their entropies, whose error can be tenfold too, and isn't in the spread.", "200 °C": {"log10_of_the_rate_per_s": {"ωB97M-V": 6.5, "PBE0-D3(BJ)": 3.4, "r²SCAN-D4": -0.1, "ωB97M(2)": 3.4, "CCSD(T)": 5.1}, "spread_across_methods_in_powers_of_ten": 6.7, "in_ωB97M-V": {"set_by": "the products' parting", "ΔH_kJ_per_mol": 100, "log10_of_the_prefactor_of_exp(−ΔH/RT)_per_s": 17.6}}, "300 °C": {"log10_of_the_rate_per_s": {"ωB97M-V": 8.5, "PBE0-D3(BJ)": 5.9, "r²SCAN-D4": 3.0, "ωB97M(2)": 5.9, "CCSD(T)": 7.3}, "spread_across_methods_in_powers_of_ten": 5.5, "in_ωB97M-V": {"set_by": "the products' parting", "ΔH_kJ_per_mol": 99, "log10_of_the_prefactor_of_exp(−ΔH/RT)_per_s": 17.5}}, "400 °C": {"log10_of_the_rate_per_s": {"ωB97M-V": 9.8, "PBE0-D3(BJ)": 7.6, "r²SCAN-D4": 5.1, "ωB97M(2)": 7.7, "CCSD(T)": 8.8}, "spread_across_methods_in_powers_of_ten": 4.7, "in_ωB97M-V": {"set_by": "the products' parting", "ΔH_kJ_per_mol": 98, "log10_of_the_prefactor_of_exp(−ΔH/RT)_per_s": 17.5}}}, "species": [{"species": "CoCp(CO)(NMe3)", "name": "carbonyl(cyclopentadienyl)(trimethylamine)cobalt", "formula": "C9H14CoNO", "spin": "triplet", "⟨S²⟩_in_ωB97M-V": 2.053, "spins_tried": ["singlet", "triplet"], "electronic_energies_of_other_low_spins_over_this_one_kJ_per_mol": {"singlet": {"ωB97M-V": 12.6, "PBE0-D3(BJ)": 17.3, "r²SCAN-D4": -10.8, "ωB97M(2)": -108.5}}, "starts_relaxed": {"by the learned potential": 66, "by DFT, until clearly higher": 5}, "in_PBE0-D3(BJ)": {"bonds_to_the_centre": [{"ligand": "Cp", "count": 1, "binds": "by 5 of its 5 possible donor atoms", "distances_Å": {"Co–C": [2.18, 2.195, 2.211, 2.26, 2.265]}, "sum_of_those_bonds'_orders": 0.75, "ligand's_intrinsic_charge_e": -0.7}, {"ligand": "CO", "count": 1, "distances_Å": {"Co–C": 1.782}, "bond_order": 0.97, "relaxed_force_constant_N_per_m": 267, "ligand's_intrinsic_charge_e": -0.25}, {"ligand": "NMe3", "count": 1, "distances_Å": {"Co–N": 2.252}, "bond_order": 0.19, "relaxed_force_constant_N_per_m": 49, "ligand's_intrinsic_charge_e": 0.09}], "angles_degrees": {"C–Co–Cp": [128], "C–Co–N": [100], "Cp–Co–N": [129]}, "centre's_charge_e": {"intrinsic": 0.85, "Bader": 0.78}, "centre's_intrinsic_spin_population": 1.92, "dipole_moment_D": 4.35, "highest_filled_level_eV": -4.87, "orbital_gap_eV": 4.13, "zero_point_energy_kJ_per_mol": 562.0, "entropy_at_298_K_J_per_mol_K": 502, "strongest_harmonic_infrared_bands_[cm⁻¹,km/mol]": [[794, 84], [1502, 81], [2070, 985], [2989, 68], [2998, 144]], "atoms_Å": "Co 0.000 0.000 0.000; C 0.611 -1.600 1.348; C 0.278 -2.191 0.106; C -1.100 -1.969 -0.133; C -1.623 -1.250 0.967; C -0.566 -0.998 1.871; H 1.574 -1.634 1.833; H 0.947 -2.742 -0.539; H -1.656 -2.304 -0.995; H -2.641 -0.911 1.075; H -0.650 -0.483 2.815; C -1.067 1.210 -0.758; O -1.880 1.885 -1.202; C 3.105 -0.120 -0.317; N 1.979 0.610 -0.885; C 2.159 2.039 -0.658; C 1.891 0.342 -2.316; H 3.167 0.073 0.753; H 4.051 0.184 -0.787; H 2.963 -1.189 -0.468; H 2.190 2.241 0.414; H 3.093 2.400 -1.111; H 1.324 2.589 -1.089; H 2.812 0.646 -2.835; H 1.048 0.886 -2.740; H 1.728 -0.724 -2.477"}}, {"species": "CoCp(NMe3)", "name": "(cyclopentadienyl)(trimethylamine)cobalt", "formula": "C8H14CoN", "spin": "triplet", "⟨S²⟩_in_ωB97M-V": 2.019, "spins_tried": ["singlet", "triplet"], "electronic_energies_of_other_low_spins_over_this_one_kJ_per_mol": {"broken-symmetry singlet (a mixture of spins, with ⟨S²⟩ = 1.00 in ωB97M-V)": {"ωB97M-V": 57.2, "PBE0-D3(BJ)": 54.1, "r²SCAN-D4": 51.6, "ωB97M(2)": 39.9}}, "starts_relaxed": {"by the learned potential": 54, "by DFT, until clearly higher": 3}, "in_PBE0-D3(BJ)": {"bonds_to_the_centre": [{"ligand": "Cp", "count": 1, "binds": "by 5 of its 5 possible donor atoms", "distances_Å": {"Co–C": [2.088, 2.104, 2.117, 2.156, 2.161]}, "sum_of_those_bonds'_orders": 1.07, "ligand's_intrinsic_charge_e": -0.83}, {"ligand": "NMe3", "count": 1, "distances_Å": {"Co–N": 2.028}, "bond_order": 0.3, "relaxed_force_constant_N_per_m": 127, "ligand's_intrinsic_charge_e": 0.14}], "angles_degrees": {"Cp–Co–N": [153]}, "centre's_charge_e": {"intrinsic": 0.69, "Bader": 0.58}, "centre's_intrinsic_spin_population": 1.86, "dipole_moment_D": 5.69, "highest_filled_level_eV": -4.42, "orbital_gap_eV": 3.91, "zero_point_energy_kJ_per_mol": 540.3, "entropy_at_298_K_J_per_mol_K": 453, "strongest_harmonic_infrared_bands_[cm⁻¹,km/mol]": [[790, 90], [1017, 47], [1496, 44], [2991, 68], [3000, 154]], "atoms_Å": "Co 0.000 0.000 0.000; C -0.439 -0.459 2.005; C -0.993 0.804 1.652; C -1.942 0.578 0.613; C -1.975 -0.811 0.337; C -1.047 -1.455 1.199; H 0.295 -0.633 2.779; H -0.775 1.750 2.123; H -2.554 1.332 0.139; H -2.611 -1.296 -0.389; H -0.857 -2.517 1.252; C 0.989 0.609 -2.631; N 1.077 -0.478 -1.651; C 0.545 -1.708 -2.240; C 2.479 -0.686 -1.277; H -0.053 0.763 -2.907; H 1.571 0.370 -3.532; H 1.376 1.530 -2.196; H 1.119 -1.988 -3.135; H 0.598 -2.510 -1.507; H -0.498 -1.556 -2.510; H 2.880 0.223 -0.829; H 2.544 -1.493 -0.549; H 3.083 -0.944 -2.158"}}, {"species": "CO", "name": "carbon monoxide", "formula": "CO", "smiles": "[C-]#[O+]", "spin": "singlet"}], "notes_on_the_results": {"doubts": ["The methods disagree on the spin of CoCp(CO)(NMe3): the singlet is lower in r²SCAN-D4 and ωB97M(2). Every value is for the triplet."]}, "run_times": ["search over shapes, conformers and spins, with the learned potential OrbMol-v2, 3 runs (2 to 26 atoms): 11 to 583 s each on 4 vCPUs (AMD EPYC, Intel Xeon).", "PBE0-D3(BJ) relaxations and vibrations, in the DFT code (26 atoms): 3,764 s on 16 vCPUs (AMD EPYC).", "single points in four functionals, with PBE0's charges and bond orders, in the DFT code, 2 runs (26 atoms): 514 to 664 s each on 16 vCPUs (AMD EPYC).", "PBE0-D3(BJ) relaxations and vibrations, in the DFT code (24 atoms): 2,387 s on 8 vCPUs (AMD EPYC).", "single points in four functionals, with PBE0's charges and bond orders, in the DFT code, 2 runs (24 atoms): 917 to 1,606 s each on 8 vCPUs (AMD EPYC).", "PBE0-D3(BJ) relaxations and vibrations, in the DFT code (2 atoms): 6 s on 4 vCPUs (AMD EPYC).", "single points in four functionals, with PBE0's charges and bond orders, in the DFT code (2 atoms): 9 s on 4 vCPUs (AMD EPYC).", "CCSD(T) in a triple-zeta basis, and MP2 in a quadruple-zeta one, in the DFT code, 2 runs (24 to 26 atoms): 261 to 340 s each on one H200.", "CCSD(T) in a triple-zeta basis, and MP2 in a quadruple-zeta one, in the DFT code (2 atoms): 3 s on 4 vCPUs (AMD EPYC).", "PBE0-D3(BJ) single points of the two unrelaxed fragments, in the DFT code (24 atoms): 45 s on 8 vCPUs (AMD EPYC)."]}